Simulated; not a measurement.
{"title": "Bi(CH₃)₃(g) → Bi(CH₃)₂* + CH₃*, at the two atoms of one dimer (bare In and bare P) on InP(001)-2×4 with mixed dimers", "sort": "dissociative adsorption", "process": "epitaxy on InP from the vapour, or its doping, pretreatment or contamination", "equation": "Bi(CH₃)₃(g) → Bi(CH₃)₂* + CH₃*", "surface": "InP(001)-2×4 with mixed dimers: one In–P dimer on a whole layer of paired In atoms. It is clean. The site is the two atoms of one dimer (In and P), which are bare. In the equation, * marks a group on the surface.", "molecules": ["trimethylbismuth"], "series": [{"series": "dissociative adsorption, as the reaction changes (crystal: InP; face: (001)-2×4 with mixed dimers; cover of the other sites: none; at the two atoms of one dimer (bare In and bare P))", "what_changes": "the reaction", "here": "Bi(CH₃)₃(g) → Bi(CH₃)₂* + CH₃*"}, {"series": "dissociative adsorption, as the face changes (reaction: Bi(CH₃)₃(g) → Bi(CH₃)₂* + CH₃*; crystal: InP; cover of the other sites: none)", "what_changes": "the face", "here": "(001)-2×4 with mixed dimers, at the two atoms of one dimer (bare In and bare P)"}], "method": {"slab": "The slab has 7 atomic layers, and was built at the bulk's r²SCAN+rVV10 lattice constants. Its lowest two layers are held, as is the underside's ending of H on three dangling bonds in four. The top's reconstruction and cover were chosen, and weren't tested against others. For this record DFT relaxed all but the 56 held atoms of the slab's 124 (In₅₀P₅₀H₂₄), in a periodic cell of 16.65 by 16.65 Å at 90° (2.77 nm²) that is 27.5 Å high. Any DFT that went into making the slab beforehand, as for its lattice constants, was done in our DFT code, another plane-wave PAW code.", "dft": "Plane-wave PAW DFT in VASP 6.6.1, with a cutoff of 500 eV, the single k-point (0.25, 0.25), Gaussian smearing of 0.02 eV and a dipole correction. Each gas is one molecule in a box, at the same cutoff. The PAW datasets are VASP's Bi_d_GW, C_GW_new, H_GW, In_d and P_h, whose projectors are applied in real space on slabs. Structures were converged on r²SCAN+rVV10's own forces, to 0.03 eV/Å unless a doubt says otherwise, by our optimiser, in which a learned potential only chooses the next point. Each energy is then a single point from a fresh start, with its total moment held at a whole number. Where a closed shell on a slab had orbitals that polarise easily, or a narrow gap, a start with opposed moments was tried too, and a triplet if that won, if the gap was narrow or, in r²SCAN+rVV10, if one atom had filled and empty levels close together. A molecule with a small gap was tried at other total moments. Other methods began from r²SCAN+rVV10's moments, and on a slab kept an open shell's total. The lowest state is given, and that search can miss a lower one. The values in HSE06-D3(BJ), rev-vdW-DF2 and RPBE are such single points on r²SCAN+rVV10's structures, and not those methods' own minima or saddles. RPBE has no dispersion term, so can put a state that dispersion binds, as it does a large adsorbed molecule, far too high. Short launches in RPBE start each run, seed its spins, and print the charges of r²SCAN+rVV10's orbitals, which they then hold still. Their energies and forces, of which VASP can warn, aren't used.", "search": "Paths were searched with the potential PET-MAD (PET-MAD-S 1.6, learned from r²SCAN without spin), with D3(BJ) added. From 2 choices of reacting atoms it relaxed 112 poses with the bonds half made, tried to climb from 19 of them to saddles, and drove the bonds from 10 other starts, and found 12 paths, repeats included. The choices were of these sorts: Bi(CH₃)₂ goes to the In atom and CH₃ to the P atom; Bi(CH₃)₂ goes to the P atom and CH₃ to the In atom. One of the lowest paths was then tried in DFT. Each saddle has a negative curvature in DFT, and was followed down on both sides. A lower path, or another reaction altogether, may exist. Any barrier between the gas and the path's start wasn't searched for in DFT.", "zero_point_terms": "They are harmonic, from the vibrations of 19 atoms at and around the reacting bonds, with all the others held. Each is for r²SCAN+rVV10's own states, and needn't suit a method whose value is between others. DFT's are from central differences of 0.03 Å, which soften the turning of an X–H, so that a free H₂'s or HF's reads up to about 200i cm⁻¹. "}, "known_errors": ["This sort of step missed our check against measurements. Against 3 measured activation energies of hydrides' and HCl's sticking on Si(001) and Ge(001), with zero-point terms added and the lowest of our mechanisms for each, r²SCAN+rVV10 was off by 0.33 eV on average (98% of their mean size), and too low in each. On the same structures the error was 0.26 eV (77%) in HSE06-D3(BJ), 0.21 eV (62%) in rev-vdW-DF2, 0.19 eV (57%) in RPBE. An apparent activation energy of sticking is only a rough measure of the saddle's energy from the gas. These checks, and any counts of repeated searches, are from calculations in our DFT code, another code. On our DFT code's structures for 81 cases, VASP's barriers and energies differed from that code's by a mean 0.016 eV in r²SCAN+rVV10 (1.4% of their mean size), by 0.009 eV or less in HSE06-D3(BJ) and RPBE (under 1%), and by 0.031 eV in rev-vdW-DF2 (3%). In the 38 quickest of 64 cases that were repeated whole, r²SCAN+rVV10's values differed by a median 0.013 eV (1%). But three of those searches ended with another path or site, and had values up to fourfold, or 1.5 eV, apart.", "In 94 random steps of this kind, a second search with two to four times the tries found a path more than 0.1 eV lower, or one with no barrier, in 6, where barriers averaged 1.0 eV. Six slower ones hadn't ended, and neither search can find a mechanism that wasn't among its routes.", "In our DFT code, a finer k-mesh moved barriers and reaction energies by under 0.01 eV on average (under 1%), and by 0.17 eV at most.", "Energies are electronic ones, extrapolated to no smearing, with no zero-point, thermal or entropy terms and no spin–orbit coupling. They hold for this slab and coverage, and the slab's size wasn't varied for this case."], "reacting_bonds": {"site_and_mechanism": "Bi(CH₃)₂ goes to the In atom and CH₃ to the P atom", "bonds_to_form": ["Bi125–In2", "C126–P3"], "bonds_to_break": ["Bi125–C126"]}, "outcome": "One saddle was found on the path.", "values": [{"quantity": "barrier", "definition": "The energy of the saddle less that of the adsorbed complex. The path itself starts 0.04 eV above the latter, and no barrier between those two was calculated.", "eV": {"r²SCAN+rVV10": 2.12, "HSE06-D3(BJ)": 2.26, "rev-vdW-DF2": 1.93, "RPBE": 2.06}, "agreement": "The slab's 3 methods with dispersion span 0.33 eV, or 16% of r²SCAN+rVV10's value.", "zero_point_term_to_add_eV": {"r²SCAN+rVV10": -0.05}}, {"quantity": "saddle's energy from the gas", "definition": "The energy of the saddle less that of the reactants apart. It's negative where the saddle lies below the gas's level.", "eV": {"r²SCAN+rVV10": 1.51, "HSE06-D3(BJ)": 1.48, "rev-vdW-DF2": 1.4, "RPBE": 1.97}, "agreement": "The slab's 3 methods with dispersion agree on the sign, and span 0.11 eV, or 7% of r²SCAN+rVV10's value. RPBE, without dispersion, has the same sign as r²SCAN+rVV10.", "zero_point_term_to_add_eV": {"r²SCAN+rVV10": -0.03}}, {"quantity": "reverse barrier", "definition": "The energy of the saddle less that of the path's end.", "eV": {"r²SCAN+rVV10": 2.84, "HSE06-D3(BJ)": 3.04, "rev-vdW-DF2": 2.65, "RPBE": 2.71}, "agreement": "The slab's 3 methods with dispersion span 0.39 eV, or 14% of r²SCAN+rVV10's value.", "zero_point_term_to_add_eV": {"r²SCAN+rVV10": -0.08}}, {"quantity": "adsorption energy", "definition": "The energy of the adsorbed complex less that of the reactants apart. It's negative where the gas binds, before it reacts. Only places near the reacting sites were searched.", "eV": {"r²SCAN+rVV10": -0.62, "HSE06-D3(BJ)": -0.78, "rev-vdW-DF2": -0.53, "RPBE": -0.09}, "agreement": "The slab's 3 methods with dispersion agree on the sign, and span 0.25 eV, or 40% of r²SCAN+rVV10's value. RPBE, without dispersion, has the same sign as r²SCAN+rVV10.", "zero_point_term_to_add_eV": {"r²SCAN+rVV10": 0.02}}, {"quantity": "reaction energy", "definition": "The energy of the path's end less that of the reactants apart. It's negative where the step releases energy. The product is the minimum in which this path ends, and may not be the lowest.", "eV": {"r²SCAN+rVV10": -1.34, "HSE06-D3(BJ)": -1.56, "rev-vdW-DF2": -1.25, "RPBE": -0.74}, "agreement": "The slab's 3 methods with dispersion agree on the sign, and span 0.31 eV, or 23% of r²SCAN+rVV10's value. RPBE, without dispersion, has the same sign as r²SCAN+rVV10.", "zero_point_term_to_add_eV": {"r²SCAN+rVV10": 0.05}}], "rate_constants": {"about": "log₁₀ of rates in s⁻¹ over one saddle at one site, by harmonic transition-state theory. Each takes its method's energies, and r²SCAN+rVV10's quantum vibrations of the atoms that the zero-point terms cover, with those under 50 cm⁻¹ raised to that. The spread is that of the methods with dispersion. It isn't the whole error, since tunnelling, other paths, anharmonic motion and the other atoms' entropy are left out. None is given where a barrier is too low for the theory, or from a molecule that the method binds by under 3kT. They haven't been checked against measurements, and aren't rates of growth or etching.", "tables": [{"of": "From the gas over the saddle. It's for a free site and an ideal gas at 1 Torr, and holds while adsorbed molecules mostly desorb again. None is given where they would mostly fill the site.", "rates": [{"celsius": 400, "log10_per_second": {"r²SCAN+rVV10": -10.2, "HSE06-D3(BJ)": -9.9, "rev-vdW-DF2": -9.4, "RPBE": -13.6}, "spread_in_decades": 0.8}, {"celsius": 550, "log10_per_second": {"r²SCAN+rVV10": -7.9, "HSE06-D3(BJ)": -7.7, "rev-vdW-DF2": -7.3, "RPBE": -10.8}, "spread_in_decades": 0.6}, {"celsius": 700, "log10_per_second": {"r²SCAN+rVV10": -6.4, "HSE06-D3(BJ)": -6.2, "rev-vdW-DF2": -5.8, "RPBE": -8.8}, "spread_in_decades": 0.6}]}, {"of": "From the adsorbed complex over the saddle. The molecule can desorb instead, so this doesn't rank gases by how readily they react.", "rates": [{"celsius": 400, "log10_per_second": {"r²SCAN+rVV10": -3.1, "HSE06-D3(BJ)": -4.2, "rev-vdW-DF2": -1.7, "RPBE": null}, "spread_in_decades": 2.5}, {"celsius": 550, "log10_per_second": {"r²SCAN+rVV10": -0.3, "HSE06-D3(BJ)": -1.1, "rev-vdW-DF2": 0.9, "RPBE": null}, "spread_in_decades": 2.0}, {"celsius": 700, "log10_per_second": {"r²SCAN+rVV10": 1.7, "HSE06-D3(BJ)": 1.0, "rev-vdW-DF2": 2.8, "RPBE": null}, "spread_in_decades": 1.8}]}, {"of": "Backwards from the path's end over the saddle.", "rates": [{"celsius": 400, "log10_per_second": {"r²SCAN+rVV10": -7.6, "HSE06-D3(BJ)": -9.0, "rev-vdW-DF2": -6.1, "RPBE": -6.5}, "spread_in_decades": 2.9}, {"celsius": 550, "log10_per_second": {"r²SCAN+rVV10": -3.7, "HSE06-D3(BJ)": -4.9, "rev-vdW-DF2": -2.5, "RPBE": -2.9}, "spread_in_decades": 2.4}, {"celsius": 700, "log10_per_second": {"r²SCAN+rVV10": -1.0, "HSE06-D3(BJ)": -2.0, "rev-vdW-DF2": -0.1, "RPBE": -0.3}, "spread_in_decades": 1.9}]}]}, "notes": ["HSE06-D3(BJ)'s exact exchange is on VASP's coarser grid (PRECFOCK = Fast). "], "states": {"about": "All of these are r²SCAN+rVV10's, unless a key names another method. An atom's number is its place in the cell, and a bonded neighbour is any atom within about 1.3 times the sum of the covalent radii, which at a saddle can be a mere contact. Energies count from the surface before the step, with any arriving gas far away. An imaginary wavenumber is from DFT's curvature along a direction that the optimiser's model gave, so its size is roughly a lower limit. A slab's gap and edges are those of the whole thin slab at its k-points, surface states and underside included, so they aren't the material's own. Those points omit Γ, so they can overstate even the slab's gap, and serve only to compare states. Where a molecule has no bound empty level, its LUMO is a state of its box. The dipole is the whole cell's, and is positive where its positive end is on top. Bader's charges are from VASP's smooth valence density, in basins that critic2 found, and in tests lay up to 0.23 e from those of our DFT code (about 6% of Si's, and 10% of H's). ", "in_order": [{"state": "the surface before the step", "is": "a minimum", "bonded_neighbours_Å": {"In2": "P3 2.56, In11 2.82, In10 2.83", "P3": "In15 2.56, In14 2.56, In2 2.56"}, "bader_charges_e": {"In2": 0.44, "P3": -0.8}, "gap_eV": {"r²SCAN+rVV10": 1.37, "HSE06-D3(BJ)": 1.69}, "band_edges_from_the_vacuum_eV": {"r²SCAN+rVV10": {"highest_filled": -4.67, "lowest_empty": -3.3}, "HSE06-D3(BJ)": {"highest_filled": -4.76, "lowest_empty": -3.08}}, "dipole_e_Å": 0.25}, {"state": "the arriving gas", "is": "a molecule of BiC₃H₉", "lengths_Å": {"Bi125–C126": 2.26}, "bonded_neighbours_Å": {"Bi125": "C126 2.26, C134 2.26, C130 2.27", "C126": "H128 1.09, H129 1.09, H127 1.09, Bi125 2.26"}, "bader_charges_e": {"Bi125": 0.94, "C126": -0.28}, "homo_lumo_gap_eV": {"r²SCAN+rVV10": 5.46, "HSE06-D3(BJ)": 5.71}}, {"state": "the adsorbed complex", "is": "a minimum off the path, the lowest that was found with the gas whole, which may lie at another site", "energy_eV": -0.62, "lengths_Å": {"Bi125–C126": 2.26, "Bi125–In2": 3.1, "Bi125–In10": 4.49}, "bonded_neighbours_Å": {"In2": "P3 2.58, In11 2.82, In10 2.83, Bi125 3.10", "In10": "P26 2.63, P30 2.64, In2 2.83, In9 2.88", "Bi125": "C130 2.25, C134 2.25, C126 2.26, In2 3.10", "C126": "H127 1.09, H128 1.09, H129 1.09, Bi125 2.26"}, "bader_charges_e": {"In2": 0.41, "In10": 0.39, "Bi125": 0.91, "C126": -0.24, "sum over the atoms from the gas": 0.12}, "gap_eV": {"r²SCAN+rVV10": 1.37, "HSE06-D3(BJ)": 1.7}, "dipole_e_Å": 0.74}, {"state": "the path's start", "is": "a minimum", "energy_eV": -0.57, "lengths_Å": {"Bi125–In2": 3.07, "C126–P3": 4.67, "Bi125–C126": 2.25}}, {"state": "the saddle", "is": "a saddle", "energy_eV": 1.51, "lengths_Å": {"Bi125–In2": 2.94, "C126–P3": 2.75, "Bi125–C126": 2.88}, "angles_deg": {"C126–Bi125–In2": 100, "Bi125–C126–P3": 73}, "imaginary_wavenumber_per_cm": 368, "bonded_neighbours_Å": {"In2": "P3 2.61, In11 2.81, In10 2.82, Bi125 2.94", "P3": "In15 2.56, In14 2.56, In2 2.61", "Bi125": "C134 2.27, C130 2.31, In2 2.94", "C126": "H128 1.08, H129 1.08, H127 1.08"}, "bader_charges_e": {"In2": 0.3, "P3": -0.73, "Bi125": 0.67, "C126": -0.15, "sum over the atoms from the gas": -0.01}, "gap_eV": {"r²SCAN+rVV10": 0.95, "HSE06-D3(BJ)": 1.29}, "dipole_e_Å": 0.44}, {"state": "the path's end", "is": "a minimum", "energy_eV": -1.34, "lengths_Å": {"Bi125–In2": 2.9, "C126–P3": 1.86, "Bi125–C126": 4.37}, "bonded_neighbours_Å": {"In2": "P3 2.70, In11 2.84, In10 2.86, Bi125 2.90", "P3": "C126 1.86, In14 2.60, In15 2.60, In2 2.70", "Bi125": "C130 2.28, C134 2.28, In2 2.90", "C126": "H127 1.09, H129 1.09, H128 1.09, P3 1.86"}, "bader_charges_e": {"In2": 0.32, "P3": -0.12, "Bi125": 0.53, "C126": -0.49, "sum over the atoms from the gas": -0.49}, "gap_eV": {"r²SCAN+rVV10": 1.3, "HSE06-D3(BJ)": 1.64}, "dipole_e_Å": 0.4}]}, "structures": {"about": "Positions in Å of the reacting groups and the atoms that hold them, with the vacuum along +z. The slab is periodic in its plane, so two bonded atoms may be printed a cell apart. The minima and saddles are r²SCAN+rVV10's.", "the path's start": "In2 8.41 7.38 15.61; P3 8.39 9.96 15.84; In10 6.09 6.27 14.43; In11 10.73 6.31 14.43; In14 6.49 10.33 14.17; In15 10.30 10.32 14.17; Bi125 7.76 7.10 18.60; C126 8.66 8.38 20.22; H127 9.66 8.02 20.45; H128 8.70 9.40 19.86; H129 8.02 8.31 21.11; C130 7.35 5.27 19.85; H131 6.70 4.61 19.29; H132 8.29 4.77 20.07; H133 6.86 5.59 20.77; C134 5.69 7.96 18.75; H135 4.98 7.26 18.30; H136 5.44 8.12 19.80; H137 5.67 8.91 18.21", "the saddle": "In2 8.40 7.16 15.87; P3 8.39 9.76 15.60; In10 6.12 6.28 14.46; In11 10.68 6.31 14.45; In14 6.37 10.33 14.14; In15 10.42 10.32 14.15; Bi125 8.14 8.25 18.59; C126 8.50 11.06 18.02; H127 9.57 11.20 17.87; H128 7.87 11.67 17.39; H129 8.19 11.06 19.06; C130 7.63 6.89 20.39; H131 6.89 6.17 20.05; H132 8.53 6.38 20.73; H133 7.22 7.50 21.19; C134 5.94 8.69 18.27; H135 5.41 7.74 18.12; H136 5.56 9.19 19.16; H137 5.82 9.32 17.39", "the path's end": "In2 8.41 7.12 16.14; P3 8.39 9.76 15.58; In10 6.24 6.27 14.49; In11 10.57 6.32 14.47; In14 6.31 10.33 14.12; In15 10.47 10.32 14.11; Bi125 8.12 6.85 19.01; C126 8.39 10.78 17.13; H127 9.23 10.51 17.76; H128 8.45 11.85 16.89; H129 7.46 10.60 17.68; C130 7.55 4.66 18.76; H131 6.84 4.56 17.93; H132 8.44 4.07 18.56; H133 7.08 4.33 19.69; C134 5.93 7.49 18.92; H135 5.43 6.94 18.12; H136 5.46 7.26 19.88; H137 5.86 8.56 18.72"}, "run_times": ["relaxations with the learned potential PET-MAD and D3(BJ) (124 atoms): 44 s on 8 vCPUs (AMD EPYC).", "search for the step's paths with the learned potential PET-MAD and D3(BJ) (137 atoms): 3,110 s on 16 vCPUs (AMD EPYC).", "r²SCAN+rVV10 relaxation in VASP, with the learned potential PET-MAD choosing the steps, 4 runs (124 to 137 atoms): 1,790 to 7,979 s each on 32 vCPUs (AMD EPYC).", "r²SCAN+rVV10 single point in VASP, after a rough start in RPBE, 7 runs (124 to 137 atoms): 1,078 to 9,918 s each on 32 vCPUs (AMD EPYC, Intel Xeon).", "r²SCAN+rVV10 relaxation of a molecule in VASP, with the learned potential PET-MAD choosing the steps (13 atoms): 245 s on 8 vCPUs (AMD EPYC).", "r²SCAN+rVV10 single point of a molecule in VASP, after a rough start in RPBE (13 atoms): 203 s on 8 vCPUs (AMD EPYC).", "r²SCAN+rVV10 search for saddles and their ends in VASP, with the learned potential PET-MAD choosing the steps (137 atoms): 14,346 s on 32 vCPUs (AMD EPYC).", "rev-vdW-DF2 single point of a molecule in VASP, after a rough start in RPBE (13 atoms): 67 s on 8 vCPUs (Intel Xeon).", "RPBE single point of a molecule in VASP, after a rough start in RPBE (13 atoms): 38 s on 8 vCPUs (Intel Xeon).", "HSE06-D3(BJ) single point of a molecule in VASP, after a rough start in RPBE (13 atoms): 66 s on 8 vCPUs (Intel Xeon).", "rev-vdW-DF2 single point in VASP, after a rough start in RPBE, 4 runs (124 to 137 atoms): 909 to 1,734 s each on 32 vCPUs (AMD EPYC, Intel Xeon).", "RPBE single point in VASP, after a rough start in RPBE, 4 runs (124 to 137 atoms): 468 to 1,433 s each on 32 vCPUs (AMD EPYC).", "HSE06-D3(BJ) single point in VASP, after a rough start in RPBE, 4 runs (124 to 137 atoms): 8,299 to 39,756 s each on 32 vCPUs (AMD EPYC, Intel Xeon).", "r²SCAN+rVV10 force constants by finite differences in VASP, 4 runs (124 to 137 atoms): 14,140 to 55,256 s each on 32 vCPUs (AMD EPYC).", "r²SCAN+rVV10 force constants by finite differences in VASP (13 atoms): 4,129 s on 8 vCPUs (AMD EPYC)."]}